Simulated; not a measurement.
{"series": "Ions by the loss of Cl from MCl3(OMe), in the gas", "what_changes": "the central atom, M", "about": "These values are gathered from the members' own records, and the series may have further members that aren't given here. A pair of members is compared in the methods that have both. The methods disagree on it if two put it in opposite orders, each by more than any stated margin, and it's otherwise too close to tell if one is within that margin. Signs are counted likewise. A percentage is null where the mean size is within the margin. Agreement between methods doesn't show that they're right.", "quantities": [{"quantity": "the threshold at 0 K of dissociative attachment, with the electron on what is lost, in eV", "methods_and_checks": ["A threshold is the least energy that an electron has to bring for the parts at rest, with no barrier or resonance calculated, and a negative one means that the step gives out energy. Single points in PySCF, in a triple-zeta basis with diffuse functions (quadruple zeta for CCSD(T)), on ωB97X-D3(BJ) structures, with a shared spin–orbit shift and, unless the value is vertical, zero-point energy. A member may never have been made. Each ion has the lowest form that any start reached. Other isomers weren't searched for, and may lie lower. Thresholds of attachment aren't checked against measurements."], "members": [{"member": "e⁻ + TiCl3(OMe) → TiCl2(OMe) + Cl⁻", "note": "ωB97M-V is 0.38 eV from CCSD(T) for this value, so the main value is unsure.", "ωB97M-V": 0.2, "PBE0-D3(BJ)": 0.43, "r²SCAN-D4": 0.72, "B2GP-PLYP-D3(BJ)": 0.63, "CCSD(T)": 0.58}, {"member": "e⁻ + ZrCl3(OMe) → ZrCl2(OMe) + Cl⁻", "ωB97M-V": 1.39, "PBE0-D3(BJ)": 1.44, "r²SCAN-D4": 1.45, "B2GP-PLYP-D3(BJ)": 1.53, "CCSD(T)": 1.47}, {"member": "e⁻ + HfCl3(OMe) → HfCl2(OMe) + Cl⁻", "ωB97M-V": 1.72, "PBE0-D3(BJ)": 1.72, "r²SCAN-D4": 1.72, "B2GP-PLYP-D3(BJ)": 1.81, "CCSD(T)": 1.75}, {"member": "e⁻ + TaCl3(OMe) → TaCl2(OMe) + Cl⁻", "note": "In ωB97M-V, TaCl2(OMe) is a mixture of spins (⟨S²⟩ is 0.26, against 0.00 for a pure singlet), and no energy is corrected for that.", "ωB97M-V": 0.63, "PBE0-D3(BJ)": 0.83, "r²SCAN-D4": 0.84, "B2GP-PLYP-D3(BJ)": 0.81, "CCSD(T)": 0.65}, {"member": "e⁻ + MoCl3(OMe) → MoCl2(OMe) + Cl⁻", "ωB97M-V": -0.26, "PBE0-D3(BJ)": -0.13, "r²SCAN-D4": 0.02, "B2GP-PLYP-D3(BJ)": -0.05, "CCSD(T)": -0.19}, {"member": "e⁻ + SiCl3(OMe) → SiCl2(OMe) + Cl⁻", "ωB97M-V": 1.31, "PBE0-D3(BJ)": 1.18, "r²SCAN-D4": 1.11, "B2GP-PLYP-D3(BJ)": 1.24, "CCSD(T)": 1.31}, {"member": "e⁻ + GeCl3(OMe) → GeCl2(OMe) + Cl⁻", "ωB97M-V": 0.29, "PBE0-D3(BJ)": 0.29, "r²SCAN-D4": 0.21, "B2GP-PLYP-D3(BJ)": 0.36, "CCSD(T)": 0.42}, {"member": "e⁻ + SnCl3(OMe) → SnCl2(OMe) + Cl⁻", "ωB97M-V": 0.01, "PBE0-D3(BJ)": -0.02, "r²SCAN-D4": -0.1, "B2GP-PLYP-D3(BJ)": 0.02, "CCSD(T)": 0.11}], "agreement": {"margin": 0.05, "all methods": {"on_each_member's_sign": {"agree": 6, "disagree": 1, "too_close_to_tell": 1}, "on_each_pair's_order": {"agree": 26, "disagree": 2}}, "PBE0-D3(BJ) against ωB97M-V": {"on_each_member's_sign": {"agree": 7, "disagree": 0, "too_close_to_tell": 1}, "on_each_pair's_order": {"agree": 27, "disagree": 1}, "mean_difference": 0.0562, "mean_absolute_difference_as_percent_of_the_mean_size": 13.3, "mean_absolute_difference_in_changes_between_members_as_percent_of_their_mean_size": 16.8}, "r²SCAN-D4 against ωB97M-V": {"on_each_member's_sign": {"agree": 6, "disagree": 0, "too_close_to_tell": 2}, "on_each_pair's_order": {"agree": 26, "disagree": 2}, "mean_difference": 0.085, "mean_absolute_difference_as_percent_of_the_mean_size": 25.1, "mean_absolute_difference_in_changes_between_members_as_percent_of_their_mean_size": 32.4}, "B2GP-PLYP-D3(BJ) against ωB97M-V": {"on_each_member's_sign": {"agree": 6, "disagree": 0, "too_close_to_tell": 2}, "on_each_pair's_order": {"agree": 27, "disagree": 1}, "mean_difference": 0.133, "mean_absolute_difference_as_percent_of_the_mean_size": 20.7, "mean_absolute_difference_in_changes_between_members_as_percent_of_their_mean_size": 20.0}, "CCSD(T) against ωB97M-V": {"on_each_member's_sign": {"agree": 7, "disagree": 0, "too_close_to_tell": 1}, "on_each_pair's_order": {"agree": 27, "disagree": 1}, "mean_difference": 0.101, "mean_absolute_difference_as_percent_of_the_mean_size": 13.9, "mean_absolute_difference_in_changes_between_members_as_percent_of_their_mean_size": 14.0}}}, {"quantity": "the threshold at 0 K of dissociative ionisation, in eV", "methods_and_checks": ["A threshold is the least energy that an electron has to bring for the parts at rest, with no barrier or resonance calculated, and a negative one means that the step gives out energy. Single points in PySCF, in a triple-zeta basis with diffuse functions (quadruple zeta for CCSD(T)), on ωB97X-D3(BJ) structures, with a shared spin–orbit shift and, unless the value is vertical, zero-point energy. A member may never have been made. Each ion has the lowest form that any start reached. Other isomers weren't searched for, and may lie lower. The check that follows covers only the members that are marked as within it. On 16 measured thresholds of dissociative ionisation (of halomethanes, three hydrides and three carbonyls), ωB97M-V is off by a mean of 0.25 eV (2.1%), which passes the limit of 3% that was set beforehand, as do its trends."], "members": [{"member": "e⁻ + ZrCl3(OMe) → ZrCl2(OMe)⁺ + Cl + 2 e⁻", "ωB97M-V": 12.14, "PBE0-D3(BJ)": 12.07, "r²SCAN-D4": 12.1, "B2GP-PLYP-D3(BJ)": 12.14, "CCSD(T)": 12.16}, {"member": "e⁻ + HfCl3(OMe) → HfCl2(OMe)⁺ + Cl + 2 e⁻", "ωB97M-V": 12.42, "PBE0-D3(BJ)": 12.34, "r²SCAN-D4": 12.42, "B2GP-PLYP-D3(BJ)": 12.41, "CCSD(T)": 12.41}, {"member": "e⁻ + TaCl3(OMe) → TaCl2(OMe)⁺ + Cl + 2 e⁻", "ωB97M-V": 11.19, "PBE0-D3(BJ)": 11.16, "r²SCAN-D4": 11.18, "B2GP-PLYP-D3(BJ)": 11.1, "CCSD(T)": 11.08}, {"member": "e⁻ + MoCl3(OMe) → MoCl2(OMe)⁺ + Cl + 2 e⁻", "ωB97M-V": 11.39, "PBE0-D3(BJ)": 11.37, "r²SCAN-D4": 11.4, "B2GP-PLYP-D3(BJ)": 11.29, "CCSD(T)": 11.29}, {"member": "e⁻ + SiCl3(OMe) → SiCl2(OMe)⁺ + Cl + 2 e⁻", "ωB97M-V": 12.04, "PBE0-D3(BJ)": 12.05, "r²SCAN-D4": 12.06, "B2GP-PLYP-D3(BJ)": 11.95, "CCSD(T)": 12.05}, {"member": "e⁻ + GeCl3(OMe) → GeCl2(OMe)⁺ + Cl + 2 e⁻", "ωB97M-V": 11.9, "PBE0-D3(BJ)": 11.87, "r²SCAN-D4": 11.9, "B2GP-PLYP-D3(BJ)": 11.83, "CCSD(T)": 11.89}, {"member": "e⁻ + SnCl3(OMe) → SnCl2(OMe)⁺ + Cl + 2 e⁻", "ωB97M-V": 11.92, "PBE0-D3(BJ)": 11.85, "r²SCAN-D4": 11.89, "B2GP-PLYP-D3(BJ)": 11.82, "CCSD(T)": 11.9}], "agreement": {"margin": 0.05, "all methods": {"on_each_member's_sign": {"agree": 7, "disagree": 0}, "on_each_pair's_order": {"agree": 19, "disagree": 0, "too_close_to_tell": 2}}, "PBE0-D3(BJ) against ωB97M-V": {"on_each_member's_sign": {"agree": 7, "disagree": 0}, "on_each_pair's_order": {"agree": 19, "disagree": 0, "too_close_to_tell": 2}, "mean_difference": -0.0414, "mean_absolute_difference_as_percent_of_the_mean_size": 0.4, "mean_absolute_difference_in_changes_between_members_as_percent_of_their_mean_size": 7.7}, "r²SCAN-D4 against ωB97M-V": {"on_each_member's_sign": {"agree": 7, "disagree": 0}, "on_each_pair's_order": {"agree": 19, "disagree": 0, "too_close_to_tell": 2}, "mean_difference": -0.00714, "mean_absolute_difference_as_percent_of_the_mean_size": 0.1, "mean_absolute_difference_in_changes_between_members_as_percent_of_their_mean_size": 5.1}, "B2GP-PLYP-D3(BJ) against ωB97M-V": {"on_each_member's_sign": {"agree": 7, "disagree": 0}, "on_each_pair's_order": {"agree": 20, "disagree": 0, "too_close_to_tell": 1}, "mean_difference": -0.0657, "mean_absolute_difference_as_percent_of_the_mean_size": 0.6, "mean_absolute_difference_in_changes_between_members_as_percent_of_their_mean_size": 9.4}, "CCSD(T) against ωB97M-V": {"on_each_member's_sign": {"agree": 7, "disagree": 0}, "on_each_pair's_order": {"agree": 20, "disagree": 0, "too_close_to_tell": 1}, "mean_difference": -0.0314, "mean_absolute_difference_as_percent_of_the_mean_size": 0.3, "mean_absolute_difference_in_changes_between_members_as_percent_of_their_mean_size": 11.6}}}, {"quantity": "the threshold at 0 K of dissociative attachment, with the electron on what remains, in eV", "methods_and_checks": ["A threshold is the least energy that an electron has to bring for the parts at rest, with no barrier or resonance calculated, and a negative one means that the step gives out energy. Single points in PySCF, in a triple-zeta basis with diffuse functions (quadruple zeta for CCSD(T)), on ωB97X-D3(BJ) structures, with a shared spin–orbit shift and, unless the value is vertical, zero-point energy. A member may never have been made. Each ion has the lowest form that any start reached. Other isomers weren't searched for, and may lie lower. Thresholds of attachment aren't checked against measurements."], "members": [{"member": "e⁻ + ZrCl3(OMe) → ZrCl2(OMe)⁻ + Cl", "ωB97M-V": 4.03, "PBE0-D3(BJ)": 4.16, "r²SCAN-D4": 4.23, "B2GP-PLYP-D3(BJ)": 4.13, "CCSD(T)": 3.97}, {"member": "e⁻ + HfCl3(OMe) → HfCl2(OMe)⁻ + Cl", "ωB97M-V": 4.36, "PBE0-D3(BJ)": 4.4, "r²SCAN-D4": 4.54, "B2GP-PLYP-D3(BJ)": 4.37, "CCSD(T)": 4.2}, {"member": "e⁻ + TaCl3(OMe) → TaCl2(OMe)⁻ + Cl", "ωB97M-V": 3.46, "PBE0-D3(BJ)": 3.6}, {"member": "e⁻ + MoCl3(OMe) → MoCl2(OMe)⁻ + Cl", "ωB97M-V": 1.6, "PBE0-D3(BJ)": 1.77, "r²SCAN-D4": 2.01, "B2GP-PLYP-D3(BJ)": 1.86, "CCSD(T)": 1.64}, {"member": "e⁻ + SiCl3(OMe) → SiCl2(OMe)⁻ + Cl", "ωB97M-V": 2.21, "PBE0-D3(BJ)": 2.26, "r²SCAN-D4": 2.35, "B2GP-PLYP-D3(BJ)": 2.26, "CCSD(T)": 2.27}, {"member": "e⁻ + GeCl3(OMe) → GeCl2(OMe)⁻ + Cl", "ωB97M-V": 0.3, "PBE0-D3(BJ)": 0.4, "r²SCAN-D4": 0.41, "B2GP-PLYP-D3(BJ)": 0.38, "CCSD(T)": 0.41}, {"member": "e⁻ + SnCl3(OMe) → SnCl2(OMe)⁻ + Cl", "ωB97M-V": -0.24, "PBE0-D3(BJ)": -0.19, "r²SCAN-D4": -0.18, "B2GP-PLYP-D3(BJ)": -0.31, "CCSD(T)": -0.23}]}]}